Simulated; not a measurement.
{"formula": "NaRe2O2F6", "space_group": "C2/m", "property": "relaxed structure and formation energy", "method": {"name": "r²SCAN", "program": "our DFT code", "known_error": "On oxides and halides in our tests, it missed measured formation enthalpies by 0.07 eV per atom and volumes by 1% on average. Its competing phases and elements may have used any of our builds. Put on one zero, their energies agreed within 0.13 meV per atom in nine of ten, but about one magnetic run in fifty ended in another state."}, "notes": ["A learned potential took the relaxation's first steps, and DFT finished it. No distortion of lower symmetry was looked for, except any that an order of spins or orbitals brings, so the crystal may be unstable against one.", "The values with spin–orbit coupling rest on a further run, with no atom moved. All the others leave it out. In our tests on six compounds, our DFT code and VASP differed by 0.01 eV per atom on average in the coupling's effect on the formation energy.", "The hull is built from a list of measured and predicted phases of these elements, in the same method. Most of those were relaxed by a learned potential and then loosely by DFT, which in a few left the potential's cell as it was.", "In our tests the cohesive energies of 22 transition metals missed by 0.4 eV per atom on average, and a compound carries its elements' errors in proportion.", "The states at the Fermi level are averaged over about 0.1 eV.", "A label such as F1 counts that element's sites, in the structure's order.", "The formation energy is relative to bcc Na, hcp Re, O₂ molecules and F₂ molecules.", "Our list of phases has no other structure of this formula, so none was compared."], "structure": {"cell": {"a": 11.131, "b": 3.707, "c": 8.787, "beta": 123.66}, "sites": [["Na", "2a", 0, 0, 0], ["Re", "4i", 0.4357, 0, 0.3268], ["O", "4i", 0.065, 0, 0.6772], ["F", "4i", 0.2373, 0, 0.1306], ["F", "4i", 0.3465, 0, 0.4772], ["F", "4i", 0.5036, 0, 0.1664]], "relaxed_in": "r²SCAN", "before_relaxation": {"source": "a guess, made by putting other elements into another crystal's structure, and relaxing or resizing it with learned potentials", "space_group": "C2/m", "cell": {"a": 11.334, "b": 3.693, "c": 8.955, "beta": 124.71}, "sites": [["Na", "2a", 0, 0, 0], ["Re", "4i", 0.4347, 0, 0.3295], ["O", "4i", 0.0682, 0, 0.6797], ["F", "4i", 0.2358, 0, 0.1324], ["F", "4i", 0.347, 0, 0.4768], ["F", "4i", 0.4989, 0, 0.169]]}}, "values": {"formation_energy_eV_per_atom": -2.32, "energy_above_hull_meV_per_atom": 5, "cohesive_energy_eV_per_atom": 4.79, "band_gap_eV": 0.0, "states_at_fermi_level_per_eV_per_atom": 0.2, "unenhanced_sommerfeld_coefficient_mJ_per_K2_per_mol_of_atoms": 0.48, "density_g_per_cm3": 5.96, "volume_Å3_per_atom": 13.72, "magnetic_order": "none", "formation_energy_with_spin_orbit_eV_per_atom": -2.31, "band_gap_with_spin_orbit_eV": 0.0, "states_at_fermi_level_with_spin_orbit_per_eV_per_atom": 0.23, "dimensions_of_bonding": 3, "is_polar": false, "nearest_neighbours_Å": {"Re–O": 1.85, "Re–F": 1.9, "Na–F": 2.22}, "neighbours": {"Na": "6 F (2 at 2.22 and 4 at 2.35 Å) [NaF₆ octahedron, angles 76 to 104°]", "Re": "2 O at 1.85 Å, 4 F (1 at 1.90, 1 at 1.93 and 2 at 2.05 Å) and 1 Re at 2.55 Å [ReO₂F₄ octahedron, angles 81 to 103°]", "O": "2 Re at 1.85 Å (178° apart)", "F1": "1 Re at 1.90 Å and 1 Na at 2.22 Å", "F2": "2 Re at 2.05 Å (77° apart)", "F3": "1 Re at 1.93 Å and 2 Na at 2.35 Å"}, "shortest_distances_of_other_pairs_Å": {"Na–Na": 3.71, "Na–Re": 3.8}, "lowest_mixture_of_other_formulas": [{"formula": "Na2ReF6", "space_group": "P4_2/mnm", "share_of_atoms": 0.409, "formation_energy_eV_per_atom": -2.711, "structure_is_from": "OQMD"}, {"formula": "ReF4", "space_group": "P-1", "share_of_atoms": 0.303, "formation_energy_eV_per_atom": -2.279, "structure_is_from": "our own calculations"}, {"formula": "Re2O5F", "space_group": "P4/mmm", "share_of_atoms": 0.242, "formation_energy_eV_per_atom": -1.86, "structure_is_from": "our own calculations"}, {"formula": "ReO2", "space_group": "Pbcn", "share_of_atoms": 0.045, "formation_energy_eV_per_atom": -1.644, "structure_is_from": "the Materials Project"}], "energy_above_that_mixture_meV_per_atom": 5}, "notes_on_the_results": {"notes": ["Through its 6 F, Na shares edges with 2 Na, and corners with 6 Re. Through its 2 O and 4 F, Re shares an edge with 1 Re, and corners with 3 Na and 2 Re (Re–O–Re 178°).", "The relaxed crystal is itself among the listed phases, one built by analogy with a form of TlRe₂O₂F₆.", "Weak moments appear on a coarse mesh of k-points, but the finest leaves only a net 0.05 μB in its cell of 11 atoms, which counts as a trace."]}, "run_times": {"relaxation_and_ground_state": ["The learned potential PET-MAD, first guess at the structure, which DFT may not use (11 atoms): 13 s on 4 vCPUs (Intel Xeon).", "Our DFT code, r²SCAN single point, 8 runs (11 atoms): from 10 s (120 k-points, light settings) to 2.4 min (120 k-points, spin-polarised, light settings) on 4 vCPUs (Intel Xeon), summing to 4.0 min.", "Our DFT code, r²SCAN single point, 13 runs: from 6 s (22 atoms, 60 k-points, spin-polarised, light settings) to 18 s (11 atoms, 675 k-points, spin-polarised) on 16 vCPUs, summing to 2.0 min.", "Our DFT code, r²SCAN relaxation, 4 runs (11 atoms): from 11 s (288 k-points, 6 steps) to 21 s (240 k-points, spin-polarised, 10 steps) on 16 vCPUs (AMD EPYC), summing to 65 s.", "Our DFT code, r²SCAN single point with band energies (11 atoms, 300 k-points, bands at 386 k-points): 8 s on 16 vCPUs (AMD EPYC).", "Our DFT code, r²SCAN single point with density of states (11 atoms, 135 k-points, 1,080-point k-mesh for the density of states): 7 s on 16 vCPUs (AMD EPYC).", "Our DFT code, r²SCAN+SOC single point with density of states (11 atoms, 135 k-points, 1,080-point k-mesh for the density of states): 25 s on 16 vCPUs (Intel Xeon).", "Together these used 77 vCPU-minutes."]}}